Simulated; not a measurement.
{"material": "amorphous SiO₂/largely crystalline HfO₂ with an oxide layer of 75% Al and 25% Ba", "family": "dipole layers between amorphous silica and largely crystalline hafnia", "design": {"dopant": "Ba", "codopant": "Al", "share": 75}, "added_cations_1e14_per_cm2": {"Al": 5.44, "Ba": 1.81}, "method": "Learned potentials made this structure. NEP89 quenched the two films, and PET-MAD relaxed them, and then, with every mass set to 25 u, melted the middle of the stack at 5000 K, held it at 3200 K for 4.5 ps, cooled it to 1400 K in 9 ps and then to 100 K, and relaxed it. r²SCAN at 500 eV (PAW, Γ point, dipole correction) then relaxed it for up to 12 steps, towards 0.12 eV/Å. Atoms tagged 0 stayed where the potentials put them, and those tagged 2 moved as one body. The undoped stacks' and crystalline oxides' values were calculated beforehand in the DFT code, with the same PAW files. A threshold shift is the vacuum step of a blank, which is the same stack with a layer of HfO₂, less this stack's.", "check_against_measurements": "This method missed its check: for six elements, differences between mean shifts were 0.32 V off, where 0.25 was allowed and predicting no change gives 0.44. That supports a large change's direction, and not its size. The other quantities are unchecked. Measured with Al alone, in other stacks: +40 mV for each 10¹⁴/cm² (Suarez-Segovia et al., IEEE Electron Device Letters), and +0.12 V for 0.56 nm of its oxide (Zheng et al., IEEE Transactions on Electron Devices, 2022). No measured shift was compared for Ba.", "limits": "There is no silicon channel, gate metal or fixed charge, and the layer was put at the interface by hand. The potentials have no explicit long-range electrostatics. PET-MAD's energies favour large dipoles more than r²SCAN's do, so it probably exaggerates differences between layers. The slab's free faces can set its gap. The melt's height is fixed by an assumed volume for each oxide, which the added thickness mostly repeats.", "note": "This is one small glass. Its step scatters from glass to glass by 0.6 to 1.2 V, depending on the layer, so only the mean of many is a prediction. A state's shares are as the DFT code divides it among the atoms, and another division would give other shares.", "zero_of_the_shifts": "The blank only adds HfO₂ to HfO₂, which should shift nothing, yet its vacuum step lies 0.26 ± 0.05 V from that of the stack with no layer, for an unknown cause. So the zero of these shifts is unsure by about that much, and those from the blank were mostly more negative than the measured ones.", "threshold_shift_of_all_cells_V": {"mean": -0.43, "standard_error": 0.08, "cells": 127, "mean_from_the_stack_with_no_layer": -0.165}, "r2SCAN": {"vacuum_step_hafnia_less_silica_eV": -1.04, "slab_gap_eV": 4.343, "highest_filled_state_shares": {"Si": 0.0, "O": 0.95, "Hf": 0.01, "Ba": 0.0, "Al": 0.04}, "lowest_empty_state_shares": {"Si": 0.0, "O": 0.39, "Hf": 0.6, "Ba": 0.0, "Al": 0.0}, "threshold_shift_V": -0.812, "largest_force_left_eV_per_angstrom": 0.095, "dopants": {"Al": {"effective_coordination_number": 3.95, "oxygen_bond_angstrom": 1.768, "share_of_its_oxygens_on_Si": 0.25, "share_of_its_oxygens_on_Hf": 0.65}, "Ba": {"effective_coordination_number": 5.2, "oxygen_bond_angstrom": 2.786, "share_of_its_oxygens_on_Si": 0.86, "share_of_its_oxygens_on_Hf": 0.21}}, "Si_O_Si_bridges": 44, "oxygens_on_one_Si": 8, "O_O_bonds": 0}, "structure_from_the_learned_potentials": {"cell_angstrom": [10.5, 10.5, 29.0], "elements": "Si Si Si O O O O O Si O O O O O O O O O Si O Si O O O Si O O O O O Si O Si O O Si Si O Si Si Si O O O Si O O O Si O O Si O Si Si O O O O O O O O Si O O O Si Si O Si Si Hf O O Hf Hf O Hf O O O O O O Hf O Hf O Hf Hf O O Hf Hf O O O O Hf O O Hf O O O O Hf Hf Hf O Hf O O O O O Hf O O O O O Hf O Hf Hf O Hf O O O Hf O Hf O O O O O Hf O O O O O Ba O O Al Al O O O Al Ba Al O O Al O Al O", "tags": "1010001100100101101101001010101101011000111101100110110100011001010110001221222122211212222212121222111211211122111121211121212211112222212111211111111111111111111", "positions_angstrom": [[5.811, 8.116, 13.202], [5.356, 6.507, 5.963], [5.544, 1.642, 9.273], [4.18, 5.397, 5.802], [1.628, 4.806, 5.731], [1.114, 8.47, 7.898], [4.996, 2.646, 10.382], [4.891, 4.291, 12.515], [8.049, 5.33, 6.175], [6.78, 2.412, 8.628], [0.05, 1.787, 13.174], [6.089, 2.103, 6.111], [2.906, 4.525, 8.027], [3.469, 2.026, 12.264], [0.042, 10.028, 6.099], [8.721, 3.388, 12.193], [4.944, 6.91, 12.517], [6.75, 5.894, 5.37], [2.938, 5.612, 9.248], [6.19, 9.214, 12.051], [1.043, 8.726, 6.305], [3.852, 10.091, 11.054], [2.514, 9.02, 5.746], [9.442, 9.755, 8.431], [0.569, 1.112, 9.653], [4.476, 9.098, 7.65], [4.97, 8.872, 14.354], [7.927, 3.803, 6.684], [2.193, 2.178, 14.638], [8.487, 1.21, 6.88], [9.688, 3.717, 10.908], [1.871, 0.14, 12.706], [0.017, 8.71, 9.055], [0.484, 4.338, 11.679], [3.513, 2.834, 6.09], [1.278, 1.064, 13.958], [9.242, 2.642, 13.598], [0.571, 7.324, 5.645], [4.574, 1.642, 6.463], [4.758, 7.742, 8.484], [4.884, 2.761, 11.996], [10.05, 2.232, 10.272], [6.084, 0.251, 9.898], [6.015, 2.01, 12.783], [0.358, 5.767, 6.084], [2.049, 1.365, 10.231], [0.487, 9.915, 10.152], [5.62, 6.753, 7.546], [9.351, 6.058, 8.61], [1.569, 5.901, 10.052], [9.168, 4.821, 9.749], [4.083, 9.208, 6.069], [4.088, 5.373, 10.374], [1.186, 5.808, 11.645], [9.804, 0.37, 7.303], [9.686, 7.403, 9.485], [4.896, 7.964, 5.344], [0.142, 5.61, 7.705], [4.504, 1.344, 8.068], [5.399, 8.189, 9.876], [2.6, 5.665, 12.51], [0.369, 1.413, 8.007], [4.37, 0.25, 5.645], [4.149, 5.606, 11.989], [9.456, 5.36, 5.349], [0.351, 6.974, 12.295], [3.315, 7.041, 8.65], [2.819, 0.75, 11.536], [5.358, 9.581, 10.722], [8.207, 6.273, 7.496], [3.06, 4.377, 6.403], [7.349, 2.369, 7.092], [6.188, 7.529, 18.083], [9.887, 5.184, 23.6], [6.39, 7.991, 23.655], [0.986, 9.701, 19.657], [1.141, 9.142, 23.224], [9.889, 10.434, 23.601], [8.138, 3.891, 23.228], [3.92, 4.107, 15.278], [1.139, 7.672, 21.833], [1.137, 5.147, 21.642], [2.888, 5.184, 23.595], [0.036, 3.658, 19.172], [4.566, 8.847, 17.675], [2.889, 1.308, 22.125], [2.052, 2.637, 17.249], [8.141, 9.141, 23.228], [6.386, 2.741, 23.656], [6.388, 1.305, 22.13], [1.138, 3.892, 23.223], [8.136, 2.42, 21.842], [6.356, 3.782, 19.749], [2.89, 6.558, 22.125], [7.97, 5.068, 19.428], [4.647, 10.397, 21.643], [6.769, 3.802, 15.21], [2.89, 7.994, 23.651], [4.644, 5.148, 21.644], [4.639, 3.892, 23.226], [2.785, 1.024, 20.008], [2.95, 6.293, 20.054], [1.369, 2.177, 18.99], [8.14, 7.671, 21.839], [2.931, 9.001, 19.562], [7.92, 4.04, 17.645], [8.138, 5.144, 21.645], [5.182, 9.92, 16.005], [2.804, 7.494, 18.049], [3.597, 2.274, 16.136], [4.641, 7.672, 21.837], [9.887, 1.306, 22.128], [6.471, 9.179, 19.332], [0.871, 7.753, 18.835], [0.691, 10.426, 14.969], [6.374, 6.297, 19.903], [8.138, 10.395, 21.646], [6.426, 2.378, 18.274], [6.388, 5.182, 23.602], [10.098, 0.972, 19.983], [4.982, 3.694, 17.54], [8.806, 6.124, 15.612], [1.137, 10.397, 21.641], [8.099, 0.035, 19.505], [9.892, 7.993, 23.651], [4.575, 10.25, 19.439], [4.642, 9.142, 23.226], [1.137, 2.421, 21.834], [1.228, 5.217, 19.455], [4.517, 6.306, 18.12], [3.294, 0.17, 15.951], [9.798, 6.122, 19.997], [6.39, 6.555, 22.129], [4.639, 2.422, 21.836], [9.888, 6.556, 22.127], [6.389, 10.432, 23.604], [2.89, 10.434, 23.594], [6.346, 1.152, 20.022], [2.887, 2.744, 23.649], [1.811, 5.708, 17.629], [4.481, 4.831, 19.501], [2.734, 3.755, 19.6], [9.889, 2.743, 23.653], [9.438, 9.05, 19.439], [7.907, 1.119, 17.906], [8.174, 6.79, 18.196], [1.403, 5.016, 15.15], [1.155, 0.158, 17.93], [6.123, 6.225, 16.222], [5.384, 4.652, 16.035], [6.611, 2.2, 14.38], [7.246, 7.642, 13.786], [8.199, 1.564, 14.163], [5.591, 1.356, 15.52], [1.717, 9.981, 16.337], [9.726, 8.99, 12.986], [8.333, 4.455, 15.886], [6.919, 8.643, 16.43], [4.831, 1.048, 17.925], [9.643, 7.461, 18.839], [9.557, 3.672, 14.83], [7.425, 7.164, 15.471], [2.048, 8.284, 16.428]]}, "structure_after_r2SCAN": {"cell_angstrom": [10.5, 10.5, 29.0], "elements": "Si Si Si O O O O O Si O O O O O O O O O Si O Si O O O Si O O O O O Si O Si O O Si Si O Si Si Si O O O Si O O O Si O O Si O Si Si O O O O O O O O Si O O O Si Si O Si Si Hf O O Hf Hf O Hf O O O O O O Hf O Hf O Hf Hf O O Hf Hf O O O O Hf O O Hf O O O O Hf Hf Hf O Hf O O O O O Hf O O O O O Hf O Hf Hf O Hf O O O Hf O Hf O O O O O Hf O O O O O Ba O O Al Al O O O Al Ba Al O O Al O Al O", "tags": "1010001100100101101101001010101101011000111101100110110100011001010110001221222122211212222212121222111211211122111121211121212211112222212111211111111111111111111", "positions_angstrom": [[5.857, 7.946, 13.134], [5.356, 6.507, 5.963], [5.564, 1.6, 9.275], [4.18, 5.397, 5.802], [1.628, 4.806, 5.731], [1.114, 8.47, 7.898], [4.999, 2.543, 10.423], [4.855, 4.193, 12.51], [8.049, 5.33, 6.175], [6.78, 2.412, 8.628], [-0.071, 1.389, 13.051], [6.089, 2.103, 6.111], [2.906, 4.525, 8.027], [3.257, 2.05, 12.185], [0.042, 10.028, 6.099], [8.698, 3.178, 12.125], [4.974, 6.805, 12.393], [6.75, 5.894, 5.37], [2.932, 5.602, 9.239], [6.321, 9.085, 12.031], [1.043, 8.726, 6.305], [3.977, 10.084, 11.104], [2.514, 9.02, 5.746], [9.442, 9.755, 8.431], [0.606, 1.073, 9.631], [4.476, 9.098, 7.65], [4.99, 8.661, 14.271], [7.927, 3.803, 6.684], [2.025, 1.808, 14.572], [8.487, 1.21, 6.88], [9.692, 3.682, 10.908], [1.891, -0.081, 12.584], [0.017, 8.71, 9.055], [0.412, 4.356, 11.764], [3.513, 2.834, 6.09], [1.171, 0.684, 13.851], [9.128, 2.275, 13.463], [0.571, 7.324, 5.645], [4.574, 1.642, 6.463], [4.758, 7.742, 8.484], [4.746, 2.656, 12.022], [10.171, 2.242, 10.266], [6.168, 0.212, 9.879], [5.709, 1.731, 12.852], [0.358, 5.767, 6.084], [2.131, 1.204, 10.108], [0.46, 9.893, 10.158], [5.62, 6.753, 7.546], [9.351, 6.058, 8.61], [1.557, 5.836, 10.042], [9.173, 4.806, 9.758], [4.083, 9.208, 6.069], [4.085, 5.293, 10.334], [1.169, 5.807, 11.633], [9.804, 0.37, 7.303], [9.681, 7.404, 9.474], [4.896, 7.964, 5.344], [0.142, 5.61, 7.705], [4.504, 1.344, 8.068], [5.429, 8.173, 9.862], [2.592, 5.612, 12.476], [0.369, 1.413, 8.007], [4.37, 0.25, 5.645], [4.136, 5.51, 11.944], [9.456, 5.36, 5.349], [0.34, 7.005, 12.21], [3.315, 7.041, 8.65], [2.819, 0.659, 11.487], [5.456, 9.546, 10.734], [8.207, 6.273, 7.496], [3.06, 4.377, 6.403], [7.349, 2.369, 7.092], [5.983, 6.898, 17.993], [9.686, 4.448, 23.479], [6.19, 7.255, 23.534], [0.776, 9.036, 19.507], [0.94, 8.406, 23.104], [9.688, 9.698, 23.48], [7.937, 3.156, 23.108], [3.797, 3.617, 15.164], [0.938, 6.937, 21.713], [0.936, 4.412, 21.521], [2.687, 4.449, 23.475], [-0.122, 2.963, 19.033], [4.374, 8.234, 17.574], [2.688, 0.573, 22.005], [1.947, 2.016, 17.169], [7.94, 8.406, 23.108], [6.185, 2.006, 23.535], [6.187, 0.57, 22.01], [0.937, 3.157, 23.103], [7.936, 1.685, 21.722], [6.173, 3.104, 19.611], [2.689, 5.823, 22.005], [7.765, 4.407, 19.323], [4.446, 9.662, 21.522], [6.657, 3.36, 15.139], [2.689, 7.259, 23.53], [4.443, 4.413, 21.523], [4.438, 3.156, 23.105], [2.591, 0.317, 19.893], [2.76, 5.608, 19.92], [1.208, 1.502, 18.863], [7.939, 6.936, 21.719], [2.722, 8.311, 19.44], [7.784, 3.429, 17.538], [7.937, 4.409, 21.525], [5.103, 9.464, 16.055], [2.602, 6.86, 17.892], [3.469, 1.78, 16.029], [4.44, 6.937, 21.717], [9.686, 0.57, 22.008], [6.258, 8.512, 19.264], [0.663, 7.115, 18.655], [0.608, 9.99, 14.807], [6.127, 5.609, 19.787], [7.937, 9.66, 21.525], [6.253, 1.706, 18.123], [6.187, 4.447, 23.482], [9.897, 0.277, 19.858], [4.82, 3.087, 17.404], [8.647, 5.638, 15.571], [0.936, 9.662, 21.521], [7.901, -0.647, 19.389], [9.691, 7.258, 23.531], [4.355, 9.566, 19.354], [4.442, 8.406, 23.106], [0.936, 1.685, 21.714], [1.052, 4.528, 19.321], [4.322, 5.648, 17.958], [3.19, -0.322, 15.805], [9.624, 5.432, 19.862], [6.189, 5.82, 22.009], [4.438, 1.687, 21.716], [9.687, 5.821, 22.007], [6.188, 9.696, 23.484], [2.689, 9.699, 23.474], [6.175, 0.49, 19.902], [2.686, 2.009, 23.529], [1.613, 5.064, 17.494], [4.301, 4.173, 19.372], [2.565, 3.073, 19.491], [9.688, 2.008, 23.532], [9.237, 8.366, 19.35], [7.717, 0.432, 17.775], [7.949, 6.149, 18.136], [1.317, 4.542, 14.955], [1.003, -0.484, 17.78], [5.952, 5.764, 16.067], [5.236, 4.167, 15.954], [6.497, 1.761, 14.362], [7.24, 7.371, 13.75], [8.051, 1.159, 13.891], [5.599, 0.92, 15.616], [1.621, 9.432, 16.164], [9.44, 8.918, 12.823], [8.212, 3.967, 15.831], [6.784, 8.13, 16.429], [4.656, 0.384, 17.852], [9.447, 6.79, 18.732], [9.436, 3.19, 14.775], [7.305, 6.718, 15.396], [1.92, 7.721, 16.268]]}, "run_times": ["melt and quench of 2 cells with the learned potential PET-MAD, 64 runs (163 atoms): 2,420 to 5,878 s each on 4 vCPUs (AMD EPYC, Intel Xeon).", "r²SCAN relaxation, 127 runs (163 atoms): 106 to 1,000 s each on 16 vCPUs (AMD EPYC, Intel Xeon).", "HSE06 single point, 4 runs (163 atoms): 404 to 1,352 s each on 16 vCPUs (AMD EPYC, Intel Xeon)."]}